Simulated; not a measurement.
{"formula": "Ca2PtZn4Ge3", "space_group": "P-4m2", "property": "optical response and colour of a metal", "method": {"name": "r²SCAN", "program": "dft", "known_error": "In our tests on 21 metals, its reflectance near 633 nm missed the measured one by 4 percentage points in the median, but by 19 to 28 in copper, TiN and AuAl₂, and in an earlier test by 38 in VN."}, "notes": ["The spectrum is that of independent particles, without local fields or spin–orbit coupling. The free electrons' damping isn't calculated, but taken as 0.1 eV. The transitions between bands are smeared by 0.1 eV, and their lifetimes, which would smooth peaks and dips, are left out.", "A reflectance is a flat surface's at normal incidence, and the colour is that of its mirror reflection in daylight. They and ε are means over polarisations. The film is free-standing and has that mean ε, and the sunlight is AM1.5G. The sphere is far smaller than the wavelength, and a value for a range is a mean over photon energy. The dip is the lowest clear local minimum from 390 to 750 nm, and its place is only rough.", "The lowest plasmon is taken as the first energy at which ε₁ rises through zero with an ε₂ under 2, or under 5 if that zero is sharp. The strongest peak of energy loss can lie far higher. Over 8 eV ε₁ often grazes zero, so the plasmon can be many eV wide, and another zero could have counted. Its energy hasn't been tested against measurement."], "values": {"unscreened_plasma_energy_of_free_electrons_eV": 4.49, "least_unscreened_plasma_energy_over_polarisations_eV": 2.76, "polarisation_of_plasmon_and_onset": "across c", "lowest_plasmon_eV": 14.01, "interband_onset_eV": null, "reflectance_percent": {"450 nm": 51, "550 nm": 48, "633 nm": 46, "650 nm": 44}, "permittivity_at_633_nm": {"ε1": 9.1, "ε2": 19}, "dip_in_reflectance": {"wavelength_nm": 700, "reflectance_percent": 40}, "interband_ε2": {"0.5 eV": 43, "0.75 eV": 31, "1 eV": 22, "1.25 eV": 13, "1.5 eV": 14, "2 eV": 20, "3 eV": 21, "5 eV": 8.1}, "colour_CIELAB": {"L*": 75, "a*": 1, "b*": -3, "C*": 3}, "sunlight_absorbed_by_an_opaque_piece_percent": 45, "daylight_through_a_10_nm_film_percent": 24, "width_of_hyperbolic_range_eV": 0.0, "absorption_of_a_small_sphere_in_water_um2_per_um3": {"400 to 700 nm": 12, "700 to 1350 nm": 8.1}, "mean_interband_ε2_from_800_to_2500_nm": 23}, "structure": {"cell": {"a": 4.135, "c": 10.842}, "sites": [["Ca", "2g", 0, 0.5, 0.2443], ["Pt", "1a", 0, 0, 0], ["Zn", "1c", 0.5, 0.5, 0.5], ["Zn", "1d", 0, 0, 0.5], ["Zn", "2g", 0, 0.5, 0.8624], ["Ge", "1b", 0.5, 0.5, 0], ["Ge", "2g", 0, 0.5, 0.638]], "relaxed_in": "r²SCAN", "starting_structure": "a calculated one from the Alexandria database"}, "ground_state": {"method": "r²SCAN", "program": "dft", "energy_above_hull_meV_per_atom": 65, "magnetic_order": "none"}, "notes_on_the_results": {"notes": ["The free electrons' plasma energy is 4.49 eV (5.1 across c and 2.8 along c). The plasmon is given for light polarised across c, where the crystal conducts best. That polarisation's ε₁ first rises through zero at 1.64 eV, but with an ε₂ of 9.5 that is too damped to count as a plasmon. The lowest zero that is sharp, or has little loss, is the plasmon at 14.01 eV.", "Up to 8 eV, the mean ε₂ of the transitions between bands has a local peak of 21 at 2.9 eV. For light polarised across c, the ε₂ of the transitions between bands is already over 1 at 0.3 eV, the lowest energy that is looked at, so no onset is given. A clear window, in which it stays under 1 just above the plasmon, is looked for only where the plasmon lies under 5 eV.", "At 633 nm, by axis, ε is 7.3 + 14i across c and 13 + 29i along c. Depending on the polarisation, it reflects 42% across c and 55% along c, a contrast of 14 points by the unrounded values.", "Between 0.5 and 5 eV, a small sphere of it in water absorbs with its most prominent peak at 1.64 eV, where its cross-section for each volume is 13 μm² per μm³ and ε is 0.00 + 9.5i for the polarisation that absorbs most. By 5 eV that cross-section has risen further, to 66. The sphere's plasmon needs ε₁ near −3.5 and a small ε₂.", "From 0.44 eV to 1.64 eV, ε₁ is negative for one polarisation and positive for another, and that is the widest of several such stretches. But to count as hyperbolic it has to be larger in size than ε₂ in both, and no such range is 0.05 eV wide. Within that stretch it comes nearest at 1.32 eV, where ε is −7.6 + 11i across c and 11 + 17i along c."]}, "run_times": {"this_property": ["r²SCAN single point with independent-particle optics (10 atoms, 324 k-points, 162-point k-mesh for the optics, 136 bands, k·p interpolation between the k-points): 1.9 min on 4 vCPUs (AMD EPYC)."]}}